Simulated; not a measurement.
{"formula": "V3GaC", "space_group": "Cmcm", "property": "electric field gradients and quadrupole couplings", "method": {"name": "r²SCAN", "program": "dft", "known_error": "In our tests on 74 crystals, 83 quadrupole couplings of various elements lay typically 10% from the measured ones, and within 25% four times in five, though small ones can be far off."}, "notes": ["The gradients are for atoms at rest. Vzz is the tensor's principal value of largest size. A coupling is the size of eQVzz/h, for the isotope's tabulated quadrupole moment Q (Stone, IAEA, INDC(NDS)-0833, 2021). A site's number counts its element's sites in the structure's order."], "caution": "Some of these results are doubtful; see the notes after them.", "values": {"sites": {"V1": {"Vzz_1e21_V_per_m2": -7.59, "asymmetry": 0.87, "isotope": "51V", "quadrupole_coupling_size_MHz": 9.54, "highest_NQR_line_MHz": 1.88}, "V2": {"Vzz_1e21_V_per_m2": 4.11, "asymmetry": 0.11, "isotope": "51V", "quadrupole_coupling_size_MHz": 5.16, "highest_NQR_line_MHz": 1.1}, "Ga": {"Vzz_1e21_V_per_m2": 6.49, "asymmetry": 0.67, "Vzz_axis": "along a", "isotope": "69Ga", "quadrupole_coupling_size_MHz": 26.8, "highest_NQR_line_MHz": 14.4}, "C": {"Vzz_1e21_V_per_m2": 0.17, "asymmetry": 0.83}}}, "structure": {"cell": {"a": 2.971, "b": 10.171, "c": 7.938}, "sites": [["V", "4c", 0, 0.0395, 0.25], ["V", "8f", 0, 0.3719, 0.041], ["Ga", "4c", 0, 0.7456, 0.25], ["C", "4a", 0, 0, 0]], "relaxed_in": "r²SCAN", "starting_structure": "a calculated one from the Alexandria database"}, "ground_state": {"method": "r²SCAN", "program": "dft", "energy_above_hull_meV_per_atom": 15, "magnetic_order": "none"}, "notes_on_the_results": {"notes": ["By Löwdin's projections, Ga's p orbital along the axis of Vzz holds 0.79 electrons, and the two across it 0.97 each on average. These counts move charge from anions to cations, so they compare only between sites with like neighbours, and to about 0.03 electron. In our tests an imbalance of under 0.2 electron followed the gradient poorly.", "At V1, V2 and C, a coarser mesh of k-points may change the gradient by up to a quarter, or by 0.04 × 10²¹ V/m² where it is small.", "Where the asymmetry is near 1, Vzz's sign and axis say little."]}, "run_times": {"this_property": ["r²SCAN single point with electric field gradients, 2 runs (10 atoms): 14 s (1,536 k-points) and 23 s (3,456 k-points) on 16 vCPUs (AMD EPYC).", "r²SCAN single point (10 atoms, 800 k-points): 32 s on 4 vCPUs (AMD EPYC).", "Together these used 12 vCPU-minutes."]}}